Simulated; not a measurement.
{"material": "amorphous La₀.₅Ta₀.₅O₁.₂₂N₀.₅₂ on GaN", "family": "amorphous insulators on GaN and silicon carbide", "design": {"channel": "GaN", "host": "Ta", "guest": "La", "share": 0.5, "nitrogen": 0.3}, "what": "one cell of amorphous La₀.₅Ta₀.₅O₁.₂₂N₀.₅₂", "formula": "La17Ta17N18O41", "method": "Quenched from the melt with the learned potential PET-MAD, which also gave the vibrations, and relaxed with its cell in r²SCAN (our DFT code). The gap with vibrations is from one snapshot, so its difference from the gap at rest is noisy. A gap is at Γ. It passes over one filled level for every 20 anions, and up to as many empty ones that are spread over fewer than ten atoms. The optical permittivity is from r²SCAN in VASP.", "check_against_measurements": {"summary": "Barriers for holes were compared with 18 photoemission values from three groups, mostly of simple oxides on GaN. A change of insulator within one group's values was 0.63 eV off, against 1.03 eV for predicting no change, but among the metal oxides alone it was hardly better than predicting no change. Barriers for electrons failed the same check (1.6 eV off, no better than no change), and oxynitrides, the interface's own dipole and the other properties are unchecked.", "properties": {"barrier for holes": {"bar": "missed, with an error in a change of 0.63 eV, where 0.5 was allowed and predicting no change gives 1.03", "least_change_taken_as_resolved": "0.65 eV"}}, "failed": {"barrier for electrons": "an error in a change of 1.63 eV, against a bar of 0.50 and 1.60 for predicting no change"}}, "known_limit": "Against 12 measured cases on GaN and SiC, ten of this method's conduction edges were within about 0.8 eV, as often high as low. MgO's was about 3 eV too low, and that of an oxide of Al and Ti 1.5 eV too high. So a change in the barrier for electrons between insulators was no better than predicting none.", "caveats": ["By our own rule, a cell is partly crystallised if its cations' strongest Bragg peak is over half a perfect crystal's. Glassy ones have 0.15 to 0.4 of it, and some lie between.", "The hybrid's gaps of these glasses can miss those of real films by about 2 eV either way. Silica's is 9.9 eV against a measured 8.9 (Afanas'ev and Stesmans, 2000), and MgO's barriers on GaN are 2.3 eV for holes and 0.1 for electrons, against a measured 1.2 and 2.8 (Supardan and colleagues, 2019)."], "quench_ps": 13.8, "partly_crystallised": false, "density_g_cm3": 7.298, "optical_permittivity_zz": 5.066, "gap_ev": {"r2scan": 3.084, "hse06": 3.88, "dielectric_dependent_pbe0": 4.226, "dielectric_dependent_pbe0_with_vibrations": 4.042}, "cations": {"La": {"anions_around": 7.118, "median_bond_angstrom": 2.543}, "Ta": {"anions_around": 5.294, "median_bond_angstrom": 1.987}}, "largest_force_left_ev_angstrom": 0.056, "structure_from_learned_potential": {"lattice_angstrom": [[11.393, 0.0, 0.0], [0.0, 11.393, 0.0], [0.0, 0.0, 11.393]], "sites_fractional": [["Ta", 0.7551, 0.6662, 0.34], ["La", 0.5863, 0.3157, 0.9831], ["N", 0.1947, 0.837, 0.6458], ["La", 0.7128, 0.3436, 0.308], ["O", 0.351, 0.742, 0.4524], ["N", 0.6197, 0.6936, 0.4816], ["O", 0.5558, 0.379, 0.1832], ["La", 0.2541, 0.6222, 0.6569], ["O", 0.2148, 0.5588, 0.8673], ["Ta", 0.085, 0.2485, 0.3593], ["N", 0.3847, 0.5119, 0.3233], ["O", 0.8449, 0.3422, 0.1351], ["La", 0.5534, 0.3848, 0.6649], ["O", 0.1043, 0.6486, 0.1444], ["O", 0.3371, 0.0245, 0.5544], ["O", 0.0314, 0.1566, 0.0895], ["O", 0.7084, 0.8092, 0.9236], ["N", 0.2266, 0.1819, 0.3106], ["O", 0.5326, 0.5337, 0.0091], ["N", 0.6544, 0.1322, 0.689], ["La", 0.9385, 0.5159, 0.1549], ["O", 0.8926, 0.1711, 0.7152], ["Ta", 0.7687, 0.1722, 0.5777], ["O", 0.3379, 0.9524, 0.3416], ["Ta", 0.3468, 0.8004, 0.0058], ["O", 0.8274, 0.8029, 0.4103], ["Ta", 0.2716, 0.8853, 0.4891], ["O", 0.8505, 0.0304, 0.5259], ["N", 0.5926, 0.6161, 0.2729], ["O", 0.0791, 0.391, 0.2721], ["La", 0.2214, 0.2443, 0.6683], ["Ta", 0.4786, 0.535, 0.1783], ["Ta", 0.0557, 0.7644, 0.0377], ["Ta", 0.3807, 0.5206, 0.9281], ["O", 0.5485, 0.1132, 0.9329], ["O", 0.7479, 0.1538, 0.1923], ["Ta", 0.4507, 0.0485, 0.0574], ["O", 0.3273, 0.4602, 0.0771], ["O", 0.1351, 0.5969, 0.4901], ["La", 0.4639, 0.0662, 0.7373], ["La", 0.1998, 0.2919, 0.0872], ["Ta", 0.1565, 0.92, 0.7876], ["O", 0.8237, 0.9987, 0.0268], ["O", 0.3752, 0.1932, 0.0599], ["N", 0.4247, 0.3914, 0.8387], ["La", 0.9626, 0.8452, 0.5623], ["O", 0.1594, 0.2871, 0.8638], ["O", 0.7718, 0.8396, 0.6662], ["N", 0.1809, 0.8264, 0.9296], ["N", 0.8389, 0.5279, 0.3653], ["O", 0.2464, 0.0574, 0.7874], ["Ta", 0.6363, 0.8356, 0.569], ["Ta", 0.5503, 0.7731, 0.8365], ["O", 0.5834, 0.4258, 0.4559], ["N", 0.7854, 0.3429, 0.6089], ["O", 0.3052, 0.9558, 0.0933], ["O", 0.8128, 0.6838, 0.1808], ["N", 0.8031, 0.2178, 0.927], ["O", 0.6825, 0.1794, 0.4282], ["La", 0.1384, 0.9993, 0.2267], ["Ta", 0.5008, 0.5635, 0.4396], ["Ta", 0.828, 0.3213, 0.78], ["La", 0.5032, 0.8327, 0.2741], ["O", 0.6884, 0.4036, 0.826], ["O", 0.5171, 0.0409, 0.2056], ["N", 0.9768, 0.8729, 0.1342], ["O", 0.6206, 0.6428, 0.7666], ["O", 0.0805, 0.2821, 0.5196], ["N", 0.5223, 0.8624, 0.6936], ["N", 0.9164, 0.7084, 0.9738], ["O", 0.9426, 0.6597, 0.6438], ["N", 0.9373, 0.449, 0.7924], ["La", 0.8172, 0.6439, 0.7982], ["La", 0.4238, 0.1331, 0.3992], ["La", 0.9728, 0.4827, 0.5526], ["Ta", 0.8649, 0.1812, 0.0763], ["N", 0.4016, 0.694, 0.8717], ["O", 0.1252, 0.8854, 0.4116], ["O", 0.9816, 0.1246, 0.3248], ["O", 0.4282, 0.5427, 0.5893], ["N", 0.4807, 0.8944, 0.9605], ["N", 0.385, 0.7025, 0.138], ["La", 0.2153, 0.6196, 0.3139], ["La", 0.7806, 0.0096, 0.3321], ["O", 0.6953, 0.8684, 0.1913], ["La", 0.7965, 0.0205, 0.8231], ["O", 0.9964, 0.9396, 0.7678], ["Ta", 0.0969, 0.4371, 0.852], ["Ta", 0.8079, 0.8321, 0.0713], ["O", 0.0667, 0.4358, 0.0158], ["O", 0.1534, 0.4407, 0.682], ["O", 0.5964, 0.9436, 0.4476], ["O", 0.4139, 0.2358, 0.6007]]}, "structure_after_r2scan": {"lattice_angstrom": [[11.316, 0.171, -0.244], [0.171, 11.447, -0.369], [-0.244, -0.369, 11.165]], "sites_fractional": [["Ta", 0.7555, 0.6758, 0.3328], ["La", 0.6168, 0.2893, 0.0258], ["N", 0.2022, 0.8715, 0.6613], ["La", 0.7014, 0.3642, 0.3679], ["O", 0.3663, 0.7595, 0.4495], ["N", 0.6291, 0.725, 0.4735], ["O", 0.5619, 0.3802, 0.2103], ["La", 0.2331, 0.6519, 0.6881], ["O", 0.1784, 0.5803, 0.8936], ["Ta", 0.0773, 0.259, 0.3236], ["N", 0.3951, 0.5235, 0.3391], ["O", 0.9955, 0.2906, 0.1617], ["La", 0.5305, 0.4203, 0.6869], ["O", 0.0911, 0.6226, 0.1437], ["O", 0.3313, 0.0465, 0.57], ["O", 0.062, 0.0944, 0.0447], ["O", 0.713, 0.8048, 0.9182], ["N", 0.2218, 0.1935, 0.2812], ["O", 0.5148, 0.4998, 0.0132], ["N", 0.6332, 0.0553, 0.6641], ["La", 0.9427, 0.4907, 0.1512], ["O", 0.8549, 0.1535, 0.7187], ["Ta", 0.7369, 0.1448, 0.5797], ["O", 0.3344, 0.963, 0.3499], ["Ta", 0.3458, 0.7947, 0.9996], ["O", 0.8485, 0.8022, 0.3947], ["Ta", 0.2755, 0.8993, 0.4953], ["O", 0.8413, 0.0358, 0.4984], ["N", 0.5904, 0.6304, 0.2632], ["O", 0.0799, 0.4387, 0.3205], ["La", 0.2297, 0.2615, 0.6496], ["Ta", 0.478, 0.5313, 0.1885], ["Ta", 0.0652, 0.7277, 0.0219], ["Ta", 0.3515, 0.5118, 0.9436], ["O", 0.5893, 0.0901, 0.9407], ["O", 0.7688, 0.2174, 0.1882], ["Ta", 0.4752, 0.0378, 0.057], ["O", 0.3074, 0.4465, 0.0881], ["O", 0.1432, 0.6322, 0.4947], ["La", 0.4505, 0.0427, 0.7588], ["La", 0.1967, 0.2564, 0.0309], ["Ta", 0.1503, 0.9444, 0.8103], ["O", 0.8266, 0.9991, 0.061], ["O", 0.3995, 0.1812, 0.0384], ["N", 0.3544, 0.3922, 0.8256], ["La", 0.9715, 0.8578, 0.5587], ["O", 0.1152, 0.283, 0.8199], ["O", 0.7794, 0.8486, 0.6653], ["N", 0.1814, 0.8271, 0.9321], ["N", 0.8317, 0.5329, 0.3671], ["O", 0.2447, 0.0771, 0.8267], ["Ta", 0.6344, 0.8703, 0.5741], ["Ta", 0.5464, 0.7552, 0.8306], ["O", 0.591, 0.4793, 0.4967], ["N", 0.733, 0.3176, 0.6215], ["O", 0.3406, 0.9487, 0.1088], ["O", 0.8139, 0.6643, 0.1654], ["N", 0.8343, 0.2231, 0.9458], ["O", 0.6558, 0.176, 0.4216], ["La", 0.1463, 0.9901, 0.2179], ["Ta", 0.4917, 0.6075, 0.4625], ["Ta", 0.8115, 0.3154, 0.7818], ["La", 0.4988, 0.8367, 0.2756], ["O", 0.6681, 0.3697, 0.8502], ["O", 0.55, 0.0474, 0.2076], ["N", 0.9871, 0.8434, 0.1227], ["O", 0.6247, 0.6181, 0.767], ["O", 0.073, 0.282, 0.4952], ["N", 0.5159, 0.8436, 0.69], ["N", 0.9185, 0.6828, 0.9585], ["O", 0.9777, 0.6778, 0.6499], ["N", 0.9126, 0.4496, 0.777], ["La", 0.8249, 0.6582, 0.7677], ["La", 0.4348, 0.1405, 0.4084], ["La", 0.0011, 0.4981, 0.5198], ["Ta", 0.9022, 0.1589, 0.0842], ["N", 0.4015, 0.6764, 0.87], ["O", 0.1281, 0.8956, 0.4157], ["O", 0.9838, 0.1141, 0.2868], ["O", 0.4117, 0.5827, 0.6035], ["N", 0.4788, 0.8892, 0.943], ["N", 0.3693, 0.6934, 0.1285], ["La", 0.2123, 0.6085, 0.3115], ["La", 0.7673, 0.0276, 0.2972], ["O", 0.7021, 0.8516, 0.1919], ["La", 0.7835, 0.0103, 0.8412], ["O", 0.9895, 0.9544, 0.7762], ["Ta", 0.0749, 0.4421, 0.8355], ["Ta", 0.8213, 0.8062, 0.0728], ["O", 0.0655, 0.4212, 0.001], ["O", 0.1474, 0.4596, 0.6773], ["O", 0.5793, 0.9569, 0.4367], ["O", 0.4189, 0.2676, 0.5795]]}, "run_times": ["r²SCAN and HSE06 on the channel's crystal in our DFT code (4 atoms): 11 s on 16 vCPUs (Intel Xeon).", "melt, quench and vibrations of the glass with PET-MAD, 6 runs (93 atoms): 2,244 to 2,349 s each on 4 vCPUs (AMD EPYC).", "r²SCAN relaxation of the glass in our DFT code, 6 runs (93 atoms): 164 to 508 s each on 16 vCPUs (AMD EPYC, Intel Xeon).", "levels of the glass in our DFT code, once with HSE06 and twice with dielectric-dependent PBE0, 6 runs (93 atoms): 208 to 1,402 s each on 16 vCPUs (AMD EPYC, Intel Xeon).", "melt and quench of the insulator on the channel with PET-MAD, 10 runs (280 atoms): 1,127 to 1,968 s each on 16 vCPUs (AMD EPYC).", "r²SCAN relaxation of the stack in our DFT code, 10 runs (370 atoms): 509 to 1,517 s each on 16 vCPUs (AMD EPYC, Intel Xeon)."]}